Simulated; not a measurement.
{"formula": "C8H18BrLiN2O4", "space_group": "Fdd2", "property": "lattice thermal conductivity", "of": {"temperature_K": 300}, "method": {"name": "the phonons' Boltzmann equation with three-phonon, four-phonon and isotope scattering, and wave-like tunnelling between branches, on forces from r²SCAN+rVV10", "program": "The DFT code, phono3py 4.13 and FourPhonon 1.3, with our own scripts for the force constants", "known_error": "In our tests near 300 K, some in PBEsol, crystals that were too anharmonic for this method or had imaginary modes came out at 0.3 to 4 times the measured value."}, "notes": ["An element's sites are numbered in the order in which the structure lists them.", "Wavevectors q are in the reciprocal axes of the conventional cell.", "The remaining notes are on the crystal's structure and ground state.", "The gap in r²SCAN+rVV10 is typically 20 to 30% too narrow, by our tests."], "caution": "Some of these results are doubtful; see the notes after them.", "structure": {"cell": {"a": 14.186, "b": 14.751, "c": 12.225}, "sites": [["Li", "8a", 0, 0, 0.001], ["C", "16b", 0.0208, 0.1995, 0.3859], ["C", "16b", 0.0753, 0.2493, 0.041], ["C", "16b", 0.0966, 0.2369, 0.5613], ["C", "16b", 0.1008, 0.1645, 0.1046], ["O", "16b", 0.0555, 0.0931, 0.0894], ["O", "16b", 0.079, 0.4229, 0.417], ["N", "16b", 0.0176, 0.2577, 0.4853], ["H", "16b", 0.0099, 0.1295, 0.4112], ["H", "16b", 0.0296, 0.325, 0.4603], ["H", "16b", 0.0355, 0.2785, 0.8312], ["H", "16b", 0.0752, 0.3097, 0.0925], ["H", "16b", 0.0892, 0.2081, 0.3475], ["H", "16b", 0.0902, 0.1665, 0.5871], ["H", "16b", 0.0922, 0.2822, 0.6313], ["H", "16b", 0.0877, 0.4985, 0.7674], ["H", "16b", 0.12, 0.0079, 0.7284], ["Br", "8a", 0, 0, 0.5676]], "relaxed_in": "r²SCAN+rVV10", "starting_structure": "a measured one from the Crystallography Open Database"}, "values": {"conductivity_W_per_m_K": null}, "ground_state": {"method": "r²SCAN+rVV10", "program": "dft", "energy_above_hull_meV_per_atom": 120, "magnetic_order": "none"}, "notes_on_the_results": {"notes": ["The conductivity isn't settled, since the calculation gives its phonons a mean width of 45.2% of their frequencies, counting none as over 100%, which is too wide for the method, whose limit is 8%. That width may be the method's error, since the crystal has stiff bonds, with phonons up to 3168 cm⁻¹, and where such bonds swing, as in a molecular ion, this method can overstate four-phonon scattering. Without four-phonon scattering, whose calculated rates are unsure once they are so high, the mean width would be 6.1%. The fitted force constants give no imaginary phonon.", "The solution itself came to 2.99 W/(m K), as a mean over directions. That and the figures below may be far off, and count as no values. In our tests, crystals that were too anharmonic mostly came out at 0.4 to 0.9 times their measured conductivities, but CuI at 4 times. The force constants were fitted to the forces in 70 randomly displaced supercells, with Born charges found by perturbation theory with r²SCAN.", "By direction, the solution came to 3.13 W/(m K) along a, 3.01 along b and 2.83 along c.", "The heat capacity is 1.62 MJ/(m³ K). In displacements as large as classical thermal motion's, the cubic forces are 13% of the harmonic ones. The strongest bonds set that figure, which says little of a loosely held atom. Over all the modes, most of which carry little heat, the phonons' widths are on average 45.2% of their frequencies, and would be 6.1% without four-phonon scattering. Four-phonon collisions make 45% of the scattering of those that carry the heat.", "Half of the heat is carried by phonons below 26 cm⁻¹, and nine tenths below 71, in a spectrum that reaches 3168 and whose widest gap runs from 1690 to 2868. Half is carried by free paths of over 4.8 nm, in modes that hold 0.29% of the heat capacity. Half is carried by phonons that are faster than 2.1 km/s, and half by those that live longer than 2.3 ps. These medians follow whichever modes still carry the heat, so more scattering can raise them.", "By frequency, in steps of 20 cm⁻¹ from zero, the shares of the heat are 36, 47, 5, 2, 2, 1, 0, 0, 1 and 1%, with 5% above 200. By branch, counted from the lowest at each wavevector, the first 6 carry 35, 25, 25, 1, 1 and 1%, and the other 198 together 13%.", "These are the 8 modes with the largest shares of the heat on this mesh of 180 wavevectors, each with its number of equivalent wavevectors, its frequency, speed and lifetime, and their joint share: branch 1 at q = (1/3, 0, 1/5), ×4, 14 cm⁻¹, 3.4 km/s, 2.3 ps, 6.4%; branch 3 at q = (1/3, 0, 0), ×2, 30 cm⁻¹, 3.0 km/s, 4.0 ps, 5.8%; branch 3 at q = (0, 0, 1/5), ×2, 18 cm⁻¹, 3.1 km/s, 6.3 ps, 5.6%; branch 1 at q = (0, 0, 1/5), ×2, 9 cm⁻¹, 1.7 km/s, 15 ps, 3.9%; branch 3 at q = (1/3, 0, 1/5), ×4, 37 cm⁻¹, 2.3 km/s, 2.9 ps, 3.8%; branch 2 at q = (0, 1/3, 0), ×2, 16 cm⁻¹, 2.0 km/s, 5.9 ps, 3.7%; branch 1 at q = (1/3, 0, 0), ×2, 17 cm⁻¹, 2.1 km/s, 5.0 ps, 3.5%; branch 2 at q = (1/3, 0, 1/5), ×4, 20 cm⁻¹, 2.1 km/s, 3.0 ps, 3.3%. The modes nearest Γ also stand for the longer waves that the mesh misses, so their shares, and those of the lowest frequencies, depend on the mesh. The four-phonon rates are sampled at random, so the lifetime and share of a mode that is scattered mostly that way can be far off.", "It would be 5% higher without four-phonon scattering, the same with one isotope of each element, and the same by relaxation times. Tunnelling between modes gives 97% of it, or 2.9 W/(m K), which is left out of the shares of the heat above. In grains of 100 nm, whose walls scatter every phonon, it is 2.98 W/(m K), or 100% as much. That includes 2.9 W/(m K) of tunnelling, which was calculated again with the walls' scattering added to the modes' widths. Of the heat in those grains, tunnelling aside, half is carried below 27 cm⁻¹ and nine tenths below 81, and the lowest three branches carry 83%. With tunnelling, the conductivity within such a grain is 3.13 W/(m K) along a, 3.01 along b and 2.82 along c. Tunnelling isn't calculated again for the mean values without four-phonon scattering and with one isotope of each element, but is held at 2.9 W/(m K).", "By the fitted force constants, the lowest optical mode at Γ is 39 cm⁻¹, with 62% of its kinetic energy on O (31% on O2 and 31% on O1) and 30% on C (15% on C4); and the lowest mode of the waves that double the cell, at q = (1/2, 1/2, 1/2), is 28 cm⁻¹, with 41% of its kinetic energy on Br, 27% on C and 18% on O (11% on O2). Under 40 cm⁻¹ the fit can be off by tens of cm⁻¹, and can hide a weak instability. A mode can be low because its atoms are heavy, so these shares needn't show which atom is held most loosely.", "At 300 K its phonons are strongly damped. Heat then also shifts their frequencies, which is left out, and can change the value by a third or more. The widths and the four-phonon share may be too high, and the conductivity too low, since the crystal has stiff bonds, with phonons up to 3168 cm⁻¹, and where such bonds swing, as in a molecular ion, this method can overstate four-phonon scattering. Hydrogen's zero-point motion is large, and its effect on the force constants is left out. In our test, r²SCAN gave LiH 1.5 times its measured conductivity, and NaH 3 times a pressed pellet's.", "In its harmonic spectrum, by frozen waves, a mode at Γ or on the zone's boundary is too soft, beside the calculation's noise, to be sure of its frequency or that it's real."]}, "run_times": {"this_property": ["Drawing of randomly displaced supercells: 10 s on 4 vCPUs (AMD EPYC).", "r²SCAN+rVV10 single point, 74 runs: from 11 s (204 atoms, 2 k-points) to 61 s (340 atoms, 4 k-points) on 16 vCPUs (Intel Xeon), summing to 38 min.", "r²SCAN DFPT permittivity and Born charges with their ground state (68 atoms, 16 k-points, further k-points of its own for the field's response): 37 s on 16 vCPUs (Intel Xeon).", "phono3py and FourPhonon, phonon Boltzmann transport with three-phonon scattering and randomly sampled four-phonon processes, after a fit of force constants to given forces (68 atoms, 180 three-phonon q-points): 56 min on 32 vCPUs (AMD EPYC).", "Together these used 40 vCPU-hours."]}}